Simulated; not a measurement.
{"film": "amorphous In–Zn oxide (In:Zn = 2:1)", "defect": "an oxygen vacancy", "method": "Plane-wave PAW DFT in VASP 6.6.1, with the potentials In_d, Ga_d_GW, Zn, O and H, at 450 eV, in a periodic amorphous cell of about 72 metal atoms, made self-consistent at the one k-point (¼, ¼, ¼). Each run begins with a rough one in PBEsol, which in a charged cell gives a BRMIX warning, as it starts from neutral atoms. Every run is a single point at a structure that r²SCAN relaxed in our DFT code, in a cell that a learned potential had quenched. A defect's structure is a minimum from a search about one site. It needn't be the lowest there, nor its charge the stable one. The cell has one defect for about 100 O, and a uniform background cancels any charge. Its O are matched to the perfect film's by the least movement, which also names any vacant site, and a distance from the defect is from the nearest of that site and its H. r²SCAN and LAK are meta-GGAs, and HSE06 is a screened hybrid. A hyperfine coupling, as ESR or ENDOR sees it, is between the cell's one unpaired electron and a nucleus, with the atoms at rest, scalar relativity and no spin–orbit coupling. It has an isotropic (Fermi contact) part and a dipolar one, and its principal values include both. The core's polarisation is included for O, and left out for the metals. The nuclear g-factors are 5.586 for ¹H, −0.758 for ¹⁷O, 1.231 for ¹¹⁵In, 1.344 for ⁶⁹Ga and 0.350 for ⁶⁷Zn, from PySCF's table. An atom's spin is that within its own sphere, so the atoms' spins add up to less than one, and H's small sphere holds only about 37% of a neutral H atom's. The spread is the share of the atoms over which the spin lies, by the participation ratio of their spins' sizes. The pattern's standard deviation is that in field of all the ESR lines together, resolved splittings included, from the couplings of all the cell's In, Ga and H, taken as those isotopes, over all directions, at a g of 2 and in a much greater field. It isn't one line's width, and where one nucleus gives most of it, ESR may see separate lines. In, Ga and Zn count as bonded to O within 2.65, 2.35 and 2.5 Å, and to H within 2.45, 2.2 and 2.25, and H to O within 1.3.", "film's_making": "The film is modelled by 8 cubic, periodic and stoichiometric cells of 168 atoms, with no surface and no hydrogen of their own. A learned potential cooled each from a melt, at 30 K/ps from 1,900 to 700 K, at no pressure. Most compositions were cooled more slowly, but those like this one then tend to crystallise. r²SCAN relaxed the cells to zero pressure, though a cube keeps a shear stress of about 1 GPa, and aged them: it put a vacancy (neutral, and +2) or a proton at each O, or a hydride beside each metal atom, relaxed, undid that and relaxed again, and kept any form that was over 0.04 eV lower with no O–O or metal–metal bond. A wider search can still find lower ones. A sputtered or ALD film isn't made so, and its structure may differ.", "known_errors": "Such a form is almost never the stable one, and many sites have none. Of about 2,100, 99% lay over the mean of the two neighbouring charges in HSE06, and a neutral H atom by 1.7 to 3.2 eV. In eight small radicals in r²SCAN, each element's largest principal values were on average within 3% of those of PySCF with all electrons. In another, whose spin lies in a p orbital of O, r²SCAN's isotropic part there was 50% too large, and HSE06's 4%. At a Zn with spin in its d shell, the core's term that is left out can exceed the isotropic coupling. In six defects' cells in r²SCAN, four k-points moved the largest isotropic coupling by at most 3%, though in three the gap closed, so a larger cell, which wasn't tried, might not hold the electron so. LAK's and HSE06's values are at r²SCAN's structure, and would differ at their own. No second code has repeated a film.", "lab_check": "Against the largest principal values at ten nuclei, of interstitial Zn in ZnSe, H in CaF₂, muonium in MgO and the radicals ZnH, GaO and InO, HSE06's median miss was 5%, with eight within 30%, which passes our bars of 15% and three quarters. r²SCAN's was 5%, and LAK's 6%. But the only Ga and In among them, in GaO and InO, were 46 and 68% too small in HSE06, 30 and 44% in r²SCAN, and 10 and 12% in LAK. We found no measured coupling of a vacancy, or in a film.", "series": "Hyperfine couplings: oxygen vacancies in amorphous In–Zn oxide (In:Zn = 2:1)", "cell": {"name": "cell 3, site 109", "atoms_with_no_defect": "In48 Zn24 O96", "side_Å": 13.03, "film's_density_g/cm³": 6.48}, "charge": "+1", "metals_about_the_vacant_site_in_the_perfect_film": "In4", "atoms_within_4_Å_of_the_defect_or_described_below,_by_their_numbers_in_this_cell,_xyz_in_Å": "the vacant site: 0.00 0.00 0.00; In 24: -1.61 -0.20 -0.65; In 38: 1.23 -1.74 -1.14; In 42: 1.18 0.18 2.22; O 131: -0.57 -1.23 -2.13; O 106: 1.82 1.67 0.91; O 151: 1.99 -1.54 0.88; In 25: 1.71 1.93 -1.10; O 140: 2.55 -0.08 -1.50; O 73: 0.04 -1.51 2.73; O 135: -1.92 2.25 1.04; O 159: 0.51 1.29 -2.94; O 102: -2.36 1.42 -1.74; O 162: -2.58 -2.04 -0.39; O 79: 0.34 -3.53 -0.17; Zn 67: -1.66 3.10 -0.87; In 4: 0.91 -3.10 1.76; O 95: 0.12 1.65 3.31; O 123: 0.29 3.51 -1.30; Zn 65: -1.42 1.31 -3.46; In 8: -3.40 0.98 1.82; In 43: -2.30 -2.54 -2.87", "about_this_form": ["In r²SCAN this form's highest filled level lies over the conduction edge or within 0.6 eV of it, so in a larger cell the band may take its electrons."], "electrons": "one more than O²⁻, OH⁻, H⁻ and H₂ need", "spin's_spread": {"r²SCAN": 0.044, "LAK": 0.04, "HSE06": 0.036}, "atom_with_the_most_spin_in_its_sphere": {"r²SCAN": "In 24", "LAK": "In 24", "HSE06": "In 24"}, "nuclei,_which_are_any_H_and_the_atoms_with_the_most_spin_or_contact_density": [{"nucleus": "¹¹⁵In of atom 24", "neighbours": "O at 2.08, 2.09 and 2.10 Å; nearest metal Zn at 3.19 Å", "from_the_defect_Å": 1.75, "in_the_perfect_film": "O at 2.09, 2.10, 2.11, 2.13 and 2.24 Å; nearest metal In at 3.12 Å", "moved_from_there_Å": 0.41, "spin_in_s,_p_and_d": {"r²SCAN": "0.115 0.081 0.001", "LAK": "0.129 0.092 -0.004", "HSE06": "0.138 0.079 0.004"}, "isotropic_coupling_MHz": {"r²SCAN": 3612, "LAK": 3988, "HSE06": 3912}, "principal_values_MHz": {"r²SCAN": [3530, 3533, 3773], "LAK": [3897, 3901, 4168], "HSE06": [3823, 3826, 4088]}}, {"nucleus": "¹⁷O of atom 135", "neighbours_(and_how_many_O_each_metal_has)": "Zn at 2.10 Å (4 O), In at 2.10 Å (5 O), In at 2.15 Å (5 O)", "from_the_defect_Å": 3.13, "in_the_perfect_film": "Zn at 2.03 Å (4 O), In at 2.10 Å (5 O), In at 2.11 Å (5 O)", "moved_from_there_Å": 0.05, "spin_in_s,_p_and_d": {"r²SCAN": "0.006 0.062 0.000", "LAK": "0.007 0.069 0.000", "HSE06": "0.007 0.058 0.000"}, "isotropic_coupling_MHz": {"r²SCAN": -55.6, "LAK": -59.6, "HSE06": -58.4}, "principal_values_MHz": {"r²SCAN": [-42.9, -44.0, -79.7], "LAK": [-47.1, -47.4, -84.2], "HSE06": [-45.3, -47.0, -82.8]}}, {"nucleus": "¹⁷O of atom 131", "neighbours_(and_how_many_O_each_metal_has)": "In at 2.08 Å (3 O), In at 2.12 Å (5 O), In at 2.29 Å (6 O)", "from_the_defect_Å": 2.53, "in_the_perfect_film": "In at 2.13 Å (5 O), In at 2.16 Å (6 O), In at 2.18 Å (6 O)", "moved_from_there_Å": 0.34, "spin_in_s,_p_and_d": {"r²SCAN": "0.003 0.061 0.000", "LAK": "0.004 0.063 0.000", "HSE06": "0.004 0.063 0.000"}, "isotropic_coupling_MHz": {"r²SCAN": -29.5, "LAK": -31.2, "HSE06": -30.2}, "principal_values_MHz": {"r²SCAN": [-17.5, -17.9, -53.3], "LAK": [-19.6, -20.2, -54.0], "HSE06": [-17.2, -17.6, -55.9]}}, {"nucleus": "¹¹⁵In of atom 8", "neighbours": "O at 2.10, 2.12, 2.16, 2.18 and 2.41 Å; nearest metal In at 3.27 Å", "from_the_defect_Å": 3.98, "in_the_perfect_film": "O at 2.08, 2.10, 2.13, 2.25 and 2.28 Å; nearest metal In at 3.09 Å", "moved_from_there_Å": 0.47, "spin_in_s,_p_and_d": {"r²SCAN": "0.004 0.001 0.002", "LAK": "0.002 -0.001 0.003", "HSE06": "0.005 0.001 0.002"}, "isotropic_coupling_MHz": {"r²SCAN": 127, "LAK": 61, "HSE06": 136}, "principal_values_MHz": {"r²SCAN": [121, 122, 136], "LAK": [55, 56, 71], "HSE06": [130, 131, 147]}}, {"nucleus": "¹¹⁵In of atom 43", "neighbours": "O at 2.05, 2.12, 2.18, 2.29, 2.31 and 2.54 Å; nearest metal In at 3.23 Å", "from_the_defect_Å": 4.47, "in_the_perfect_film": "O at 2.07, 2.16, 2.18, 2.20, 2.27 and 2.45 Å; nearest metal In at 3.12 Å", "moved_from_there_Å": 0.17, "spin_in_s,_p_and_d": {"r²SCAN": "0.002 0.000 0.001", "LAK": "0.002 0.000 0.001", "HSE06": "0.002 0.000 0.001"}, "isotropic_coupling_MHz": {"r²SCAN": 59.4, "LAK": 44.6, "HSE06": 61.2}, "principal_values_MHz": {"r²SCAN": [58.1, 58.7, 61.5], "LAK": [43.3, 43.7, 46.8], "HSE06": [59.8, 60.2, 63.7]}}, {"nucleus": "¹¹⁵In of atom 42", "neighbours": "O at 2.08, 2.10, 2.10, 2.14 and 2.33 Å; nearest metal Zn at 3.13 Å", "from_the_defect_Å": 2.52, "in_the_perfect_film": "O at 2.13, 2.13, 2.15, 2.26, 2.26 and 2.35 Å; nearest metal Zn at 3.19 Å", "moved_from_there_Å": 0.27, "spin_in_s,_p_and_d": {"r²SCAN": "0.002 0.000 0.001", "LAK": "0.001 0.000 0.001", "HSE06": "0.002 0.001 0.001"}, "isotropic_coupling_MHz": {"r²SCAN": 49.0, "LAK": 23.3, "HSE06": 51.9}, "principal_values_MHz": {"r²SCAN": [46.8, 47.0, 53.2], "LAK": [21.2, 21.3, 27.3], "HSE06": [49.2, 49.4, 57.1]}}], "ESR_pattern's_standard_deviation_mT": {"whole": {"r²SCAN": 371.3, "LAK": 409.6, "HSE06": 402.1}, "without_the_nucleus_that_adds_most": {"r²SCAN": 19.5, "LAK": 11.3, "HSE06": 19.7}}, "run_times": ["r²SCAN single point with spin, and hyperfine couplings, in VASP (167 atoms): 2,831 s on 16 vCPUs (AMD EPYC).", "LAK single point with spin, and hyperfine couplings, in VASP (167 atoms): 2,492 s on 16 vCPUs (AMD EPYC).", "HSE06 single point with spin, and hyperfine couplings, in VASP (167 atoms): 2,795 s on 32 vCPUs (AMD EPYC)."]}